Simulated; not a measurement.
{"formula": "Pb3Ga3Ge2SbO14", "space_group": "P321", "property": "piezoelectric response", "method": {"name": "r²SCAN, from the Berry phases and stresses of strained cells, the Born charges and the vibrations at Γ, at 0 K", "program": "dft", "known_error": "In our tests of r²SCAN on three crystals like wurtzite, d₃₃ was 2 to 20% from the measured one, and a soft crystal's coefficients, or those whose electrons' and atoms' parts largely cancel, can be much further off."}, "notes": ["The coefficients are the independent ones of one domain, in Voigt's notation, with x along a and y in the plane of a and b. e is for a held strain, and d for a free crystal. Both change sign in the inverted crystal.", "The values leave out spin–orbit coupling.", "The remaining notes are on the crystal's structure and ground state.", "The gap in r²SCAN is typically 20 to 30% too narrow, by our tests.", "With spin–orbit coupling a gap in r²SCAN is usually too narrow, so it needn't be nearer the real one than the gap without."], "caution": "Some of these results are doubtful; see the notes after them.", "structure": {"cell": {"a": 8.465, "c": 5.126}, "sites": [["Pb", "3e", 0.4207, 0, 0], ["Ga", "3f", 0.7523, 0, 0.5], ["Ge", "2d", "1/3", "2/3", 0.4758], ["Sb", "1a", 0, 0, 0], ["O", "2d", "1/3", "2/3", 0.8114], ["O", "6g", 0.0903, 0.2164, 0.7692], ["O", "6g", 0.1655, 0.7041, 0.3308]], "relaxed_in": "r²SCAN", "starting_structure": "a calculated one from the Materials Cloud three-dimensional crystals database, as copied in the data set Massive Atomic Diversity"}, "values": {"largest_longitudinal_e_C_per_m2": null, "largest_longitudinal_d_pC_per_N": null, "largest_shear_d_pC_per_N": null, "size_of_hydrostatic_d_pC_per_N": null, "largest_longitudinal_g_mV_m_per_N": null, "largest_thickness_coupling_k2_percent": null, "largest_shear_thickness_coupling_k2_percent": null, "largest_clamped_film_e31f_C_per_m2": null, "largest_harvesting_figure_GPa": null, "e_C_per_m2": null, "d_pC_per_N": null}, "ground_state": {"method": "r²SCAN", "program": "dft", "energy_above_hull_meV_per_atom": 0, "magnetic_order": "none"}, "notes_on_the_results": {"notes": ["The numbers that follow are only as calculated, and are too unsure to count as results. A small error in the forces would change the coefficients e by more than a quarter, mostly through the vibration at 12 cm⁻¹. That vibration's kinetic energy is 78% Pb and 13% O.", "Piezoelectric stress coefficients, with x along a and y in the plane of a and b: e₁₁ = 0.72 and e₁₄ = 3.39 C/m². Strain coefficients, for a free crystal, as calculated but too unsure to count: d₁₁ = 17.9 and d₁₄ = 86.6 pC/N.", "Elastic constants, with the atoms free and no field: C₁₁ = 152, C₁₂ = 77.9, C₁₃ = 81.7, C₃₃ = 188, C₄₄ = 42.1 and C₁₄ = −7.1 GPa.", "The longitudinal e is largest in size along a, at +0.72 C/m². Of that, +0.22 comes from the electrons with the atoms held, and +0.50 from the atoms' shifts, to which the vibration at 12 cm⁻¹ (78% Pb and 13% O, by kinetic energy) gives +0.78.", "A plate's most nearly longitudinal thickness vibration has a coupling k² of up to 0.1%, with the plate's normal along a. Along it, the stiffness against stretching is 152 GPa. A shear thickness vibration's k² is too unsure to count as a result, since a small error in the forces would change it by more than a quarter.", "A clamped film's transverse coefficient e₃₁,f is too unsure to count as a result, since a small error in the forces would change it by more than a quarter.", "The strain coefficients d are too unsure to count one by one, since together they would change by more than a quarter with C₁₁, C₂₂, … C₆₆ each 1 GPa stiffer and the vibrations stiffer by their likely error. Most of that change comes from the vibrations, the lowest of which is at 12 cm⁻¹. So stiffened, the largest longitudinal d would be 5.9 pC/N and the largest shear coefficient would be 32.6 pC/N. A plate's largest voltage coefficient g is less sensitive, and is 6.8 mV m/N in size, with the field along a. The crystal isn't polar, so an equal pressure on all sides gives no polarisation.", "Those oversensitive figures came out as follows: the shear k² 10.2%, e₃₁,f 4.18 C/m², e₃₁,f²/ε 7.5 GPa, the largest longitudinal d 17.9 pC/N and the largest shear coefficient 90.2 pC/N.", "The lowest vibration at Γ, at 12 cm⁻¹, is too near zero to tell whether the crystal would distort."]}, "run_times": {"this_property": ["r²SCAN DFPT Γ-point phonons, permittivity and Born charges with their ground state (23 atoms, 36 k-points, further k-points of its own for the field's response): 69 s on 16 vCPUs (Intel Xeon).", "r²SCAN single point with Berry-phase polarisation, 5 runs (23 atoms, 45 k-points): 14 to 50 s each on 4 vCPUs, summing to 2.5 min.", "Together these used 28 vCPU-minutes."]}}